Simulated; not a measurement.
{"series": "The resistivity of foreign atoms on the Al site of PtAl2", "what_changes": "the foreign element", "about": "These values are gathered from the members' own records, and the series may have further members that aren't given here. A pair of members is compared in the methods that have both. The methods disagree on it if two put it in opposite orders, each by more than any stated margin, and it's otherwise too close to tell if one is within that margin. Signs are counted likewise. A percentage is null where the mean size is within the margin. Agreement between methods doesn't show that they're right.", "quantities": [{"quantity": "the added resistivity in the dilute limit, in µΩ·cm per at.%, as a mean over directions", "methods_and_checks": ["The cold residual resistivity of a lone relaxed defect, by plane-wave PAW DFT, with no spin–orbit coupling. This method passed its lab check on elemental metals. The main method differed from the measured residual resistivities of 67 solutes and vacancies, in 12 elemental metals, by 30% on average, where our limit for passing is 35%. The 6 vacancies were off by a factor of 1.6 on average (5 too high), and the 12 solutes in cobalt by a factor of 1.6 on average (11 too low). The worst was a magnetic solute, too low by a factor of 4.9 in r²SCAN, but within a quarter in three other functionals. The main method differed from 6 less certain values, among them Ru's only two, by a factor of 2.3 on average. We found no measurement for Rh, Ir or a compound."], "members": [{"member": "C off the middle of the Al site", "note": "In r²SCAN it's only metastable, since the same atoms are 1.02 eV lower as a pair: C near the Al site, with its atom gone and one or more others displaced.", "r²SCAN": 8.55, "PBEsol": 8.24, "RPBE": 8.35, "LAK": 8.65}, {"member": "N beside a vacancy on the Al site", "note": "In r²SCAN it's only metastable, since the same atoms are 0.59 eV lower as a pair: N at a vacancy of Pt, near Pt on the Al site.", "r²SCAN": 17.2, "PBEsol": 16.9, "RPBE": 17.3, "LAK": 17.4}, {"member": "O beside a vacancy on the Al site", "note": "A host atom has moved 0.89 Å from its site, so the name says only how the defect began, and the method is less reliable for it. Spin–orbit coupling, which these values lack, raises the small cell's by 15%. In r²SCAN it's only metastable, since the same atoms are 1.06 eV lower as a pair: O at a vacancy of Pt, near Pt on the Al site. Another form lies within 0.04 eV, and may be the real one.", "r²SCAN": 13.9, "PBEsol": 13.6, "RPBE": 13.9, "LAK": 14.2}, {"member": "Cl", "note": "Spin–orbit coupling, which these values lack, raises the small cell's by 17%.", "r²SCAN": 11.2, "PBEsol": 11.2, "RPBE": 11.5, "LAK": 11.2}], "agreement": {"margin": 0.1, "all methods": {"on_each_member's_sign": {"agree": 4, "disagree": 0}, "on_each_pair's_order": {"agree": 6, "disagree": 0}}, "PBEsol against r²SCAN": {"on_each_member's_sign": {"agree": 4, "disagree": 0}, "on_each_pair's_order": {"agree": 6, "disagree": 0}, "mean_difference": -0.228, "mean_absolute_difference_as_percent_of_the_mean_size": 1.8, "mean_absolute_difference_in_changes_between_members_as_percent_of_their_mean_size": 3.2}, "RPBE against r²SCAN": {"on_each_member's_sign": {"agree": 4, "disagree": 0}, "on_each_pair's_order": {"agree": 6, "disagree": 0}, "mean_difference": 0.05, "mean_absolute_difference_as_percent_of_the_mean_size": 1.2, "mean_absolute_difference_in_changes_between_members_as_percent_of_their_mean_size": 5.6}, "LAK against r²SCAN": {"on_each_member's_sign": {"agree": 4, "disagree": 0}, "on_each_pair's_order": {"agree": 6, "disagree": 0}, "mean_difference": 0.15, "mean_absolute_difference_as_percent_of_the_mean_size": 1.2, "mean_absolute_difference_in_changes_between_members_as_percent_of_their_mean_size": 3.5}}}]}